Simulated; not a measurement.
{"title": "A matched pair for the selective deposition of Ru: RuO₄, with EtSH as the inhibitor, on Ru(0001) and on SiO₂", "precursor": "RuO₄ [ruthenium tetroxide]", "inhibitor": "EtSH [ethanethiol]", "co-reactant": "H₂ [hydrogen]", "series": ["Selective deposition: RuO₄ [ruthenium tetroxide], after each inhibitor, on two surfaces. The first is bare Ru(0001), and the second is amorphous SiO₂ with 4.1 OH per nm²"], "method": "Plane-wave PAW DFT, on periodic slabs. Learned potentials quenched any glass and proposed the poses and paths, and r²SCAN+rVV10 refined the lowest, so it gives the structures, bond lengths and charges. The other functionals' energies are single points on those structures, with hybrids only where the slab has a gap. A lower pose or path may exist, and only a few sorts of first reaction were searched. On a layer those were up to three sorts at what is left of the surface, and one attack on the inhibitor.", "known_errors": "Such calculations failed our test of whether they predict a measured selectivity. A kinetic rule, which we fixed beforehand, turned their energies into a call of growth on one surface, on the other, or with no selectivity. It was right for 22 of 50 published cases (44%), where always saying “no selectivity” is right for 25. Of the 25 selective cases it got 6 and had 3 backwards, and it called 9 of the other 25 selective. Where all the functionals agreed it was right for 19 of 38. On 24 further cases it got 11, as does that same guess. This tests the slabs, the energies and that rule together, and says nothing of any one energy's accuracy. The simpler comparisons of rates that are given here weren't tested themselves, and neither they nor the methods' agreement should be read as a forecast of whether or where a film grows. Each surface is one small, ideal patch, which is taken to stay as it is. A rate is that of the most reactive site that was found, however scarce, so a face with few such sites can seem as reactive as one with many. Steps, grain boundaries, dirt, later reactions, the precursor's decomposition in the gas and the growth of nuclei are left out, so a ratio of first steps' rates isn't a film's selectivity. This method's transition states missed our check against measurements: r²SCAN+rVV10 put 18 of 19, mostly of small molecules on silicon and metals, lower against the gas than experiments do, and was off by 0.38 eV on average (76% of their mean size, or 3.7 decades in a rate at 250 °C), and rev-vdW-DF2 by 0.30 eV (59%). A second check judged r²SCAN+rVV10's mean errors by pass marks that we fixed beforehand. Its measurements are mostly of small molecules, and its desorptions mostly of weakly bound ones, near 200 K. The 55 free-energy barriers to desorption from metals were 22% off, mostly too high, which passes, but is no better than guessing one value for all (rev-vdW-DF2 was 30% off, mostly too low, and misses). Without Au and Ag r²SCAN+rVV10's error is 32%, which would miss. The 31 on bare oxides and graphite were 18% off, which passes (rev-vdW-DF2 was 29% off, and misses). The 20 prefactors of desorption were 1.5 decades off, mostly too high, which only just passes, but is no better than guessing one value for all. The 16 free-energy barriers to a first reaction on metals were 26% off, mostly too low, which misses (rev-vdW-DF2 was 26% off, mostly too low, and misses). The 14 free-energy barriers to a layer's decomposition on metals were 51% off, mostly too high, which misses, and is no better than guessing one value for all (rev-vdW-DF2 was 50% off, and misses). The worst was four times too high, in a perfect layer that left its fragments no free site, and 3 more layers gave no value. The 10 chances that a precursor reacts at a collision were 4.2 decades off, too high in 8, which misses, and is no better than guessing one value for all (rev-vdW-DF2 was 4.0 decades off, too high in 8, and misses). About half of those references are our estimates from the dose that saturates a face, whereas the calculation is for its best site. The 12 chances that H₂ or CH₄ reacts at a collision with a metal were 1.6 decades off, too high in 12, which passes (rev-vdW-DF2 was 1.0 decades off, too high in 10, and passes). The 43 full layers' densities were 27% off, which misses. On metals the outcome was right for 42 of 43 molecules that react on heating, and 18 of 27 that leave whole, which misses. Another 5 of its slowest cases hadn't ended. No rate was checked for a precursor of Mo, Ru or Hf, on a native oxide, or for any precursor on a layer. The SiO₂ slab isn't in its lowest form. The values here count from the slab as it was prepared, unless they say otherwise.", "definitions": "Energies are electronic ones, in eV, with no zero-point term. A binding energy, a top and a reaction energy count from the surface and the molecule apart, and are negative where they lie lower. A reaction's top is its highest saddle, or what stands in for one, and its products may lie higher still. Its barrier is that top above the whole molecule's bound state, as it's given. No barrier was searched between that state and the gas or a path's start, so the desorption barrier is taken as the binding's size. A reaction's values are those of the site where its path was followed, and its product may lie lower at another. A table of the fastest reaction's rates takes each method's own fastest at each temperature. But on a layer each reaction's way in from the gas was followed too, and gives the top where it's the harder step. A layer's loss counts from the intact layer, with any co-reactant apart. It's that of one of the better-held molecules, so a weaker one may go sooner, and the last ones later. A method that has no value for it is given r²SCAN+rVV10's in the fates. Those and the uptakes are a freshly dosed layer's, before any co-reactant. A star marks what is bound to the surface, and ·H a molecule or ligand that has taken up a hydrogen.", "rates": {"about": "Rates are by transition-state theory, from each named method's energies on r²SCAN+rVV10's structures, with a value for each temperature. The spread is the range of the methods' logarithms. rev-vdW-DF2 and optB88-vdW are close kin, so their agreement shows little. Gases are ideal, with their translation, rigid rotation, symmetry number and spin. Calculated vibrations are r²SCAN+rVV10's harmonic ones, of the whole molecule and of the surface's light atoms that it engages. A small imaginary one counts as real, and any under 50 cm⁻¹ is raised to that. Vibrations from the clean face are r²SCAN+rVV10's harmonic ones for the same sort of state without the inhibitor, so they leave out any entropy that crowding takes. Estimated vibrations come from a rule of ours, which turns a gas's rigid motions into soft vibrations and is fitted to calculated ones, so their prefactors are only typical ones. On 919 calculated states, most of them outside that fit, it misses the free energy's thermal part by 12% on average (about 13-fold in a rate at 280 °C), and by far more with bulky ligands, so it's shifted to match a like calculated state where there is one. Every site is taken to cover 0.2 nm², to match the calculated one, to ignore its neighbours and to trap each molecule that strikes it while it's empty. Desorption follows from that by detailed balance. “At once” marks a constant over kT/h, about 10¹³ s⁻¹, where this theory fails and no spread is given. A reaction's rate is how fast an unreacted site is converted for good, if that were its only reaction. A product can fall back until its by-product leaves, or until a further step uses it up, which is assumed to take a second. Only the time that a site spends unreacted is counted, unless a reaction's note says otherwise, so a rate can exceed that step's. A layer's group that leaves as a molecule counts as lost only once it's in the gas. An H atom that splits off an arriving molecule on a metal is assumed not to return. The rate includes the wait for a molecule, so it can't exceed the collisions, and methods that all reach that limit may still differ on the barrier. Tunnelling, other conformers and a weakly bound molecule's free gliding are left out, so the spread isn't the whole error. These are single steps on an ideal face, and not rates of growth.", "celsius": [150, 250, 350], "pressures_Pa": {"precursor": 10, "inhibitor": 100, "co-reactant": 100}}, "surfaces": {"Ru(0001)": {"is": "bare Ru(0001)", "work_function_eV": {"r²SCAN+rVV10": 5.15}}, "SiO₂": {"is": "amorphous SiO₂ with 4.1 OH per nm²", "note": "This is one patch of 1.5 nm² of one glass, whose sites differ from each other and from other patches'. It has strained small rings, and hollows about 5 Å deep.", "slab's_band_edges_from_the_vacuum_eV": {"r²SCAN+rVV10": {"highest_filled": -8.15, "lowest_empty": -1.93}, "HSE06-D3(BJ)": {"highest_filled": -9.09, "lowest_empty": -1.75}}}}, "precursor_on_the_clean_surfaces": {"Ru(0001)": {"cell": "1.01 nm², 64 atoms before the gas, 3×3 k-points and 540 eV", "doubts": ["Some of these results are doubtful; see the notes after them."], "whole_molecule": {"held_by": "9 bonds between its O and the face's Ru and 1 bond between its Ru and the face's Ru", "shortest_distances_Å": {"its O to the face's Ru": 2.13, "its Ru to the face's Ru": 2.78}, "its_most_stretched_bond": "Ru–O, by 17%", "bader_charge_of_the_bound_molecule_e": -1.9, "binding_energy_eV": {"r²SCAN+rVV10": -4.76, "rev-vdW-DF2": -4.09, "optB88-vdW": -4.15, "spread": "0.67 eV (14%)"}, "vibrations": "calculated", "desorption": {"log10_prefactor_per_second_at_250_C": 16.8, "log10_rate_constant_per_second": {"r²SCAN+rVV10": [-39.2, -28.5, -21.2], "rev-vdW-DF2": [-31.1, -21.9, -15.7], "optB88-vdW": [-31.9, -22.5, -16.2], "spread": [8.1, 6.6, 5.5]}}}, "fastest_reaction_by_r²SCAN+rVV10_at_250_C": {"equation": "RuO₄ → RuO₃* + O*", "doubts": ["Some of these results are doubtful; see the notes after them."], "sort": "scission of its Ru–O bond", "lengths_at_its_top_Å": {"Ru–O, parting": 2.31}, "bader_charge_of_the_gas's_atoms_at_its_end_e": -2.4, "reaction_energy_eV": {"r²SCAN+rVV10": -5.64, "rev-vdW-DF2": -4.83, "optB88-vdW": -4.86, "spread": "0.81 eV (14%)"}, "vibrations": "calculated", "notes_on_the_results": {"doubts": ["One of its bonds parts where no saddle was located, so its saddle is that of another stage.", "Its reaction energy is that of a lower form of the product, to which no way was calculated."]}}, "notes_on_the_results": {"doubts": ["The search for poses also met a reacted state (RuO₄ → RuO₂* + O* + O*) at about -6.7 eV in r²SCAN+rVV10, below the bound molecule and every product on the surface that is given. No path to it is given, so the molecule may be held more firmly than these values and rates suggest.", "One of its paths starts from a minimum at about -5.3 eV in r²SCAN+rVV10, which lies below the bound molecule but wasn't counted as whole. A molecule that settles there is held more firmly, and may face higher barriers, than is given."]}}, "SiO₂": {"cell": "1.45 nm², 101 atoms before the gas, 1×1 k-points and 540 eV", "whole_molecule": {"held_by": "no bond or hydrogen bond, going by distances", "shortest_distances_Å": {"its Ru to the face's O": 3.24}, "bader_charge_of_the_bound_molecule_e": -0.02, "binding_energy_eV": {"r²SCAN+rVV10": -0.64, "rev-vdW-DF2": -0.49, "optB88-vdW": -0.7, "HSE06-D3(BJ)": -0.7, "ωB97M-V": -0.62, "spread": "0.21 eV (33%)"}, "vibrations": "calculated", "desorption": {"log10_prefactor_per_second_at_250_C": 15.2, "log10_rate_constant_per_second": {"r²SCAN+rVV10": [8.9, 10.1, 10.9], "rev-vdW-DF2": [10.6, 11.5, 12.1], "optB88-vdW": [8.2, 9.5, 10.4], "HSE06-D3(BJ)": [8.2, 9.6, 10.5], "ωB97M-V": [9.1, 10.3, 11.1], "spread": [2.4, 2.0, 1.7]}}}, "fastest_reaction_by_r²SCAN+rVV10_at_250_C": {"equation": "O–H* + RuO₄ → O–RuO₃(OH)*", "doubts": ["Some of these results are doubtful; see the notes after them."], "sort": "addition of the face's O–H to its oxo ligand", "lengths_at_its_top_Å": {"O–H, parting": 1.39, "H–O, forming": 1.07, "Ru–O, forming": 2.22}, "bader_charge_of_the_gas's_atoms_at_its_end_e": -0.1, "reaction_energy_eV": {"r²SCAN+rVV10": 0.51, "rev-vdW-DF2": 0.62, "optB88-vdW": 0.41, "HSE06-D3(BJ)": 0.64, "ωB97M-V": 0.67, "spread": "0.26 eV (51%)"}, "vibrations": "calculated", "log10_prefactor_per_second_at_250_C": 11.0, "notes_on_the_results": {"doubts": ["By r²SCAN+rVV10 at 250 °C its product mostly falls back, so its rate rests on the assumed further step, and would be higher if that is quicker."]}}}}, "inhibitor_on_the_clean_surfaces": {"Ru(0001)": {"cell": "1.01 nm², 64 atoms before the gas, 3×3 k-points and 510 eV", "whole_molecule": {"held_by": "2 bonds between its S and the face's Ru", "shortest_distances_Å": {"its S to the face's Ru": 2.3}, "bader_charge_of_the_bound_molecule_e": 0.01, "binding_energy_eV": {"r²SCAN+rVV10": -1.94, "rev-vdW-DF2": -1.69, "optB88-vdW": -1.6, "spread": "0.34 eV (18%)"}, "vibrations": "calculated", "desorption": {"log10_prefactor_per_second_at_250_C": 17.4, "log10_rate_constant_per_second": {"r²SCAN+rVV10": [-4.7, -0.4, 2.4], "rev-vdW-DF2": [-1.7, 2.0, 4.4], "optB88-vdW": [-0.7, 2.8, 5.1], "spread": [4.0, 3.2, 2.7]}}}, "fastest_reaction_by_r²SCAN+rVV10_at_250_C": {"equation": "EtSH → SEt* + H*, by S–H scission", "sort": "scission of its S–H bond", "lengths_at_its_top_Å": {"S–H, parting": 1.42}, "bader_charge_of_the_gas's_atoms_at_its_end_e": -0.52, "vibrations": "calculated and estimated", "log10_prefactor_per_second_at_250_C": 12.5}, "other_reactions": [{"equation": "EtSH → C₂H₅S* + H*"}, {"equation": "EtSH → C₂H₅S* + H*, by C–H scission", "doubts": ["Some of these results are doubtful; see the notes after them."], "notes_on_the_results": {"doubts": ["Another proposed path, which might be lower, came to nothing in DFT.", "Its reaction energy is that of a lower form of the product, to which no way was calculated."]}}]}, "SiO₂": {"cell": "1.45 nm², 101 atoms before the gas, 1×1 k-points and 540 eV", "whole_molecule": {"held_by": "2 hydrogen bonds between its S and the face's H", "shortest_distances_Å": {"its S to the face's H": 2.38}, "bader_charge_of_the_bound_molecule_e": 0.08, "binding_energy_eV": {"r²SCAN+rVV10": -0.8, "rev-vdW-DF2": -0.8, "optB88-vdW": -0.97, "HSE06-D3(BJ)": -0.91, "ωB97M-V": -0.79, "spread": "0.18 eV (22%)"}, "vibrations": "calculated", "desorption": {"log10_prefactor_per_second_at_250_C": 16.1, "log10_rate_constant_per_second": {"r²SCAN+rVV10": [7.9, 9.5, 10.5], "rev-vdW-DF2": [8.0, 9.5, 10.6], "optB88-vdW": [5.9, 7.9, 9.2], "HSE06-D3(BJ)": [6.6, 8.5, 9.7], "ωB97M-V": [8.0, 9.6, 10.6], "spread": [2.1, 1.7, 1.4]}}}, "fastest_reaction_by_r²SCAN+rVV10_at_250_C": {"equation": "OH* + EtSH → SEt* + H₂O", "sort": "condensation of its S–H with the face's O–H group", "lengths_at_its_top_Å": {"S–H, parting": 2.23, "Si–O, parting": 1.98, "H–O, forming": 0.97, "Si–S, forming": 2.25}, "reaction_energy_with_the_by_product_in_the_gas_eV": {"r²SCAN+rVV10": 0.5, "rev-vdW-DF2": 0.47, "optB88-vdW": 0.36, "HSE06-D3(BJ)": 0.39, "ωB97M-V": 0.46, "spread": "0.14 eV (28%)"}, "desorption_barrier_of_the_by_product_eV": {"r²SCAN+rVV10": 0.2, "rev-vdW-DF2": 0.06, "optB88-vdW": 0.13, "HSE06-D3(BJ)": 0.06, "ωB97M-V": 0.17, "spread": "0.14 eV (70%)"}, "vibrations": "calculated", "log10_prefactor_per_second_at_250_C": 11.4}, "other_reactions": [{"equation": "EtSH → SEt* + H*, by S–H scission, opening one of the face's Si–O bonds", "notes_on_the_results": {"doubts": ["At 250 °C its product mostly falls back.", "A path with a saddle 0.22 eV lower was passed over, for its poorer product or its other stages."]}}]}}, "inhibitor_layers": {"Ru(0001)": {"form": "a layer of C₂H₅S from EtSH, held by S–Ru bonds (EtSH → C₂H₅S* + ½ H₂)", "molecules_in_the_cell": 10, "molecules_per_nm2": 6.3, "height_Å": 5.3, "bonds_to_the_face": {"S–Ru": {"for_each_molecule": 2.6, "mean_Å": 2.36}}, "share_of_the_face_hidden_from_above": 0.98, "widest_opening_from_above_Å": 0.7, "widest_opening_with_one_missing_Å": 0.7, "energy_of_adding_the_first_eV": {"r²SCAN+rVV10": -2.73, "rev-vdW-DF2": -2.5, "optB88-vdW": -2.42, "spread": "0.31 eV (11%)"}, "loss_by_heat": {"equation": "C₂H₅S* → C₂H₅* + S*", "doubts": ["Some of these results are doubtful; see the notes after them."], "reaction_energy_eV": {"r²SCAN+rVV10": -0.01, "rev-vdW-DF2": 0.01, "optB88-vdW": 0.02, "spread": "0.03 eV"}, "vibrations": "calculated and estimated", "log10_rate_of_crossing_its_top_per_molecule_per_second": {"r²SCAN+rVV10": [3.3, 5.2, 6.4], "rev-vdW-DF2": [3.9, 5.6, 6.8], "optB88-vdW": [3.5, 5.3, 6.6], "spread": [0.6, 0.4, 0.4]}, "notes_on_the_results": {"doubts": ["By r²SCAN+rVV10 at 250 °C its product mostly falls back, so its rate of crossing is an upper limit on its decomposing by this path.", "In C₂H₅S* → C₂H₅* + S* nothing was followed to the gas. Its products lie where the path ended, which may be far above their lowest places. So the molecule may decompose nearly as fast as it crosses that top.", "The layer is crowded, in that its weakest molecule gains 1.5 eV less than a lone one in r²SCAN+rVV10. Any one molecule's loss can relieve that, so a fast loss may only thin the layer."]}}, "loss_by_H₂": {"equation": "C₂H₅S* + H₂ → EtSH + H*", "doubts": ["Some of these results are doubtful; see the notes after them."], "reaction_energy_with_the_by_product_in_the_gas_eV": {"r²SCAN+rVV10": 0.92, "rev-vdW-DF2": 0.86, "optB88-vdW": 0.92, "spread": "0.06 eV (7%)"}, "vibrations": "calculated", "log10_rate_per_molecule_per_second": {"r²SCAN+rVV10": [-5.0, -3.1, -1.9], "rev-vdW-DF2": [-5.4, -3.5, -2.2], "optB88-vdW": [-5.5, -3.6, -2.3], "spread": [0.5, 0.5, 0.4]}, "notes_on_the_results": {"doubts": ["The layer is crowded, in that its weakest molecule gains 1.5 eV less than a lone one in r²SCAN+rVV10. Any one molecule's loss can relieve that, so a fast loss may only thin the layer."]}}}, "SiO₂": {"no_layer": "No layer was built, since by r²SCAN+rVV10 the whole molecule leaves within a second even at 100 °C, and no reaction that was found would leave a lasting product within an hour at 1 kPa and up to 400 °C."}}, "precursor_on_a_full_layer": {"Ru(0001)": {"note": "These take the layer as given, though r²SCAN+rVV10 doesn't show it to stay at 150 or 250 or 350 °C.", "cell": "1.57 nm², with 180 atoms in the slab and its layer, 2×2 k-points and a cutoff of 540 eV", "doubts": ["Some of these results are doubtful; see the notes after them."], "not_searched": ["No further reaction was searched, since in the learned potential the precursor reacts freely with the face itself."], "whole_molecule": {"held_by": "the charge that it has traded with the surface, with no bond or hydrogen bond, going by distances", "shortest_distances_Å": {"its O to an inhibitor's H": 2.24}, "height_of_its_Ru_above_the_undisturbed_layer's_highest_heavy_atom_Å": 2.2, "bader_charge_of_the_bound_molecule_e": -0.78, "binding_energy_eV": {"r²SCAN+rVV10": -1.46, "rev-vdW-DF2": -1.04, "optB88-vdW": -1.16, "spread": "0.42 eV (29%)"}, "vibrations": "estimated", "desorption": {"log10_prefactor_per_second_at_250_C": 15.4, "log10_rate_constant_per_second": {"r²SCAN+rVV10": [-0.7, 2.4, 4.5], "rev-vdW-DF2": [4.4, 6.5, 7.9], "optB88-vdW": [2.9, 5.3, 6.9], "spread": [5.1, 4.1, 3.4]}}}, "note_on_the_rates": "They take the molecule to wait as the bound ion, whose coverage isn't known. An empty site's rate, which is an upper limit, has a log10 of 3.6 at 250 °C in r²SCAN+rVV10.", "notes_on_the_results": {"doubts": ["The whole precursor binds more strongly once it has entered between the inhibitors, which is listed as a reaction.", "The bound precursor is partly or wholly an ion, with no bond to the face or the layer. Such ions repel, so this binding holds only for about one to a cell, and doesn't show that they would fill the sites. No hybrid checked that transfer of charge, which semilocal functionals tend to overstate."]}}}, "precursor_on_a_layer_with_one_molecule_missing": {"Ru(0001)": {"note": "These take the layer as given, though r²SCAN+rVV10 doesn't show it to stay at 150 or 250 or 350 °C.", "cell": "1.57 nm², with 172 atoms in the slab and its layer, 2×2 k-points and a cutoff of 540 eV", "doubts": ["Some of these results are doubtful; see the notes after them."], "not_searched": ["No further reaction was searched, since in the learned potential the precursor reacts freely with the face itself."], "whole_molecule": {"held_by": "bonding of its O to the face's Ru", "shortest_distances_Å": {"its O to the face's Ru": 1.94}, "height_of_its_Ru_above_the_undisturbed_layer's_highest_heavy_atom_Å": -1.8, "bader_charge_of_the_bound_molecule_e": -1.57, "binding_energy_eV": {"r²SCAN+rVV10": -3.32, "rev-vdW-DF2": -2.76, "optB88-vdW": -3.01, "spread": "0.56 eV (17%)"}, "vibrations": "estimated", "desorption": {"log10_prefactor_per_second_at_250_C": 17.7, "log10_rate_constant_per_second": {"r²SCAN+rVV10": [-21.6, -14.1, -9.0], "rev-vdW-DF2": [-14.9, -8.7, -4.4], "optB88-vdW": [-17.9, -11.1, -6.5], "spread": [6.7, 5.4, 4.6]}}}, "fastest_reaction_by_r²SCAN+rVV10_at_250_C": {"equation": "RuO₄ → RuO₃* + O*", "doubts": ["Some of these results are doubtful; see the notes after them."], "sort": "scission of its Ru–O bond", "lengths_at_its_top_Å": {"Ru–O, parting": 1.86}, "reaction_energy_eV": {"r²SCAN+rVV10": -4.11, "rev-vdW-DF2": -3.46, "optB88-vdW": -3.58, "spread": "0.65 eV (16%)"}, "vibrations": "from the clean face and estimated", "log10_prefactor_per_second_at_250_C": 13.2, "notes_on_the_results": {"doubts": ["Its saddle wasn't followed down to the reactants and the products.", "The search moved inhibitors by up to 1.6 Å across the face, and the energies include that. No barrier to those moves was calculated, so the layer may block more than this shows."]}}, "notes_on_the_results": {"doubts": ["The search moved inhibitors by up to 1.8 Å across the face, and the energies include that. No barrier to those moves was calculated, so the layer may block more than this shows."]}}}, "comparison": {"about": "These are calculated steps on ideal slabs, and no forecast of whether or where a film grows, even where the methods agree. A rule that we built on such steps called 22 of 50 published cases of selective deposition rightly (44%), where always saying “no selectivity” gets 25. What follows comes from the same states as the rates above. The precursor's uptake is how often an empty site gains it for at least a second. Where the bound molecule stays that long, every collision is assumed to count, less any that a calculated saddle before that state turns back. Otherwise it's the collisions times the chance of its likeliest reaction that leaves its central atom there. It has a range where a product can fall back or carry that atom off, or where the whole molecule, if it ignored its neighbours, would fill most sites but leaves within a second, as the further step that uses that state up takes a second or no time. Where r²SCAN+rVV10 has a by-product leave within that second, its calculated exit is the further step, and gives no range. By our own criterion the inhibitor stays where a lone molecule takes the layer's form within 100 s at 100 Pa, and then can't return to the gas within a second. A form that loses an H to a metal, or an acidic one to a bare metallic nitride's N or a metal's adsorbed O (whose hop to the metal is assumed), stays instead unless it's over 0.2 eV uphill in free energy, with that H adsorbed or gone as H₂ at 0.1 Pa, and always where we lack the H's energy. The layer is then taken to be complete, unless heat removes one of its molecules, or takes one over the top of a scission on a metal (other than a β hydrogen's), within a second, which may only thin it, and the precursor then has no rate. Nor has it where a form that wouldn't last crosses such a top, or loses one of two fragments other than H, sooner than it returns to the gas. Otherwise, where no form stays the surface is taken to be clean, though a few molecules may still break there, and where only another form does, whose layer wasn't calculated, the precursor has no rate. A layer is full by our own cut-off on what a further molecule gains, and a missing molecule's site is as it was before the inhibitor came. Further bonds, cross-links and reactions of a molecule's leftover ligands are left out, and only a few sorts of loss were searched. A form that has given off a by-product is assumed not to return, though on a hydroxylated oxide it might, by taking a neighbouring OH's proton.", "the_inhibitor's_fate": {"Ru(0001)": {"r²SCAN+rVV10": ["thins or decomposes", "thins or decomposes", "thins or decomposes"], "rev-vdW-DF2": ["thins or decomposes", "thins or decomposes", "thins or decomposes"], "optB88-vdW": ["thins or decomposes", "thins or decomposes", "thins or decomposes"]}, "SiO₂": {"r²SCAN+rVV10": ["reacts too slowly to stay", "reacts too slowly to stay", "reacts too slowly to stay"], "rev-vdW-DF2": ["reacts too slowly to stay", "reacts too slowly to stay", "reacts too slowly to stay"], "optB88-vdW": ["reacts too slowly to stay", "reacts too slowly to stay", "reacts too slowly to stay"], "HSE06-D3(BJ)": ["reacts too slowly to stay", "reacts too slowly to stay", "reacts too slowly to stay"], "ωB97M-V": ["reacts too slowly to stay", "reacts too slowly to stay", "reacts too slowly to stay"]}}, "log10_of_the_precursor's_uptake_on_Ru(0001)_over_that_on_SiO₂": {"without the inhibitor": {"r²SCAN+rVV10": ["11.3 to 23.4", "10.0 to 22.0", "9.1 to 21.1"], "rev-vdW-DF2": ["12.2 to 24.7", "10.7 to 23.1", "9.6 to 21.9"], "optB88-vdW": ["10.1 to 22.2", "9.0 to 21.1", "8.2 to 20.3"], "spread": [2.5, 2.0, 1.6]}}, "at_250_C": {"the inhibitor": "By r²SCAN+rVV10, on Ru(0001) the inhibitor thins or decomposes, and on SiO₂ it reacts too slowly to stay. On Ru(0001) heat breaks up a better-held molecule of the layer in very roughly 10^-5 s (C₂H₅S* → C₂H₅* + S*, +0.0 eV), though its fragments may rejoin. What that leaves can differ from the calculated gap.", "without the inhibitor": "By r²SCAN+rVV10, on Ru(0001) the precursor binds by 4.8 eV and stays, and is assumed to be taken up at every collision, which is an upper limit, as any barrier on its way in is left out. On SiO₂ the precursor is taken up by reacting (O–H* + RuO₄ → O–RuO₃(OH)*), at under 10^-10 s⁻¹, or at about 10^-6 s⁻¹ if that product, which can fall back, is used up at once. Its calculated uptake is at least tenfold faster on Ru(0001) by all 3 methods."}}, "run_times": {"about": "Measured hours of all the calculations that this pair draws on, most of which other records share. A card is a GPU.", "programs": ["dft", "dft", "PET-MAD-S 1.6.0", "simple-dftd3 1.7"], "r²SCAN+rVV10": {"core_hours": 1210.22, "card_hours": 0.61}, "rev-vdW-DF2": {"core_hours": 283.61}, "optB88-vdW": {"core_hours": 185.02}, "HSE06-D3(BJ)": {"core_hours": 0.1, "card_hours": 0.07}, "ωB97M-V": {"core_hours": 0.27, "card_hours": 0.13}, "searches, and other runs": {"core_hours": 543.15, "card_hours": 0.18}}}